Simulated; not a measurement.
{"formula": "CeFe3B2", "space_group": "Cmmm", "property": "magnetic ground state among collinear orders", "method": {"name": "r²SCAN", "program": "dft", "known_error": "On metals of V to Ni other than oxides and halides in our tests, it told rightly whether a magnet has a net moment or is an antiferromagnet in 82 of 96, made strong magnets' net moments 14% too large on average, and gave moments to 13 of 22 that have no magnetic order."}, "notes": ["The moments are spins alone, and a site's is that within a sphere whose radius is about 0.4 of its atom's shortest bond.", "A label such as Fe1 counts that element's sites, in the structure's order.", "Moments that are too large can reverse the polarisation's sign, as they do in iron.", "r²SCAN leaves the 4f electron of trivalent Ce at the Fermi level, which can make an insulator a metal. A partly filled 4f shell has several states in r²SCAN, and a calculation can end in one that is up to 0.1 eV per atom above the lowest. r²SCAN puts the magnetic metals Cr, Fe and Co too low in energy beside many of their compounds, so one that has been made can seem unstable, most of all where that element is among its competing phases.", "In our tests r²SCAN made most magnetic metals' net moments too large, a few by over half. A weak moment can be several times too large, and even a large one may not be real."], "caution": "Some of these results are doubtful; see the notes after them.", "values": {"magnetic_order": "ferrimagnetic", "kind_of_order_is_decided_in_this_method": true, "net_moment_μB_per_formula_unit": 2.71, "magnetisation_T": 0.46, "site_moments_μB": {"Ce": -0.18, "Fe1": -0.99, "Fe2": 1.98, "B": -0.05}, "spin_polarisation_at_fermi_level_percent": -53, "list_of_orders": [{"order": "the ground state's order (spins opposed in 2/3 of the Fe–Fe pairs at 2.61 Å, none at 2.95 Å, 2/3 at 4.51 Å and 2/3 of the Ce–Fe pairs at 3.00 Å)", "energy_meV_per_magnetic_atom": -29}, {"order": "spins opposed in 2/3 of the Fe–Fe pairs at 2.61 Å, none at 2.95 Å, 1/3 at 4.51 Å and 2/3 of the Ce–Fe pairs at 3.00 Å (0.3 μB on Ce)", "energy_meV_per_magnetic_atom": -17.6}, {"order": "Ce opposed to Fe (spins opposed in none of the Fe–Fe pairs at 2.61 Å, none at 2.95 Å, none at 4.51 Å and all of the Ce–Fe pairs at 3.00 Å) (0.9 μB on Ce)", "energy_meV_per_magnetic_atom": 0}]}, "structure": {"cell": {"a": 4.984, "b": 9.406, "c": 2.954}, "sites": [["Ce", "2a", 0, 0, 0], ["Fe", "2c", 0.5, 0, 0.5], ["Fe", "4f", 0.25, 0.25, 0.5], ["B", "4i", 0, 0.3413, 0]], "relaxed_in": "r²SCAN", "starting_structure": "a calculated one, made by putting other elements into a structure from the Materials Project or the Crystallography Open Database and relaxing it with the learned potential PET-OMat"}, "ground_state": {"method": "r²SCAN", "program": "dft", "energy_above_hull_meV_per_atom": 100}, "notes_on_the_results": {"notes": ["By their coarse meshes of k-points, the list's energies can be several meV off.", "The polarisation is averaged over about 0.1 eV, and is negative since it favours the minority spin.", "The crystal's relaxation began in space group P6/mmm with 6 atoms in the primitive cell, and didn't keep that symmetry.", "Spins are parallel out to 2.49 Å, and opposed in all of the Fe1–Fe2 pairs at 2.66 Å and in none of the Fe1–Fe1 pairs at 2.95 Å.", "This is the lowest state found from 22 collinear starts. The list's distances and energies, per Fe, are from rougher runs with fewer k-points, on one structure from earlier in the search, far from the final one. With the two compared states relaxed and with the full k-points, this state lies 26 meV per Fe below the state that parallel spins led to. Some spins of a parallel start turned over by themselves, so there is no relaxed parallel state to compare with. The list leaves out further states, from +25 up."]}}